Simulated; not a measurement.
{"formula": "BiSnSbO6", "space_group": "P-31c", "property": "point defect", "of": {"defect": "Al on Sn's site"}, "method": {"name": "HSE06 supercell at one k-point, with the atoms held where r²SCAN left them after a search in PBEsol, and corrected for its size", "program": "VASP 6.6.1, with our DFT code for the band gap and the permittivities, and pydefect 0.10.1 for the correction", "known_error": "Only two deep acceptors' levels were checked, which were 0.06 and 0.13 eV deeper than measured; it binds localised holes less deeply than our study in r²SCAN, by up to 2 eV in the widest gaps."}, "notes": ["Charges from +1 to −1 were calculated, in a supercell of 72 atoms whose images lie 9.9 Å apart. There, at one mean-value k-point, away from Γ, VASP relaxed nine defect structures with PBEsol, and then, with r²SCAN, the best at each charge that the defect held. A relaxation stops, often at its first step in the second functional, once it is predicted to gain under 4 meV more in the first or 8 meV in the second, and that gain is counted. One that runs out of steps may have up to 50 meV left. The size correction (after Kumagai and Oba) uses a static permittivity of 23 to 24 by axis.", "Only the nearest neighbours are listed, so longer bonds may be left out.", "A shallow level's depth isn't the hybrid's own, since the model takes its mass and permittivity from the study in r²SCAN. In such a compound of Bi, HSE06's gap may be too wide as well as too narrow, and the levels' depths err with it.", "The remaining notes are on the crystal's structure and ground state.", "With spin–orbit coupling a gap in r²SCAN is usually too narrow, so it needn't be nearer the real one than the gap without."], "structure": {"cell": {"a": 5.359, "c": 9.925}, "sites": [["Bi", "2b", 0, 0, 0], ["Sn", "2c", "1/3", "2/3", 0.25], ["Sb", "2d", "2/3", "1/3", 0.25], ["O", "12i", 0.0104, 0.3699, 0.6395]], "relaxed_in": "r²SCAN", "starting_structure": "a calculated one from the Alexandria database"}, "values": {"host_band_gap_eV": 3.44, "stable_charges": [0, -1], "further_charges_may_be_stable": true, "transition_levels": [{"charges": "0/-1", "above_valence_band_eV": 0.02, "below_conduction_band_eV": 3.43, "kind": "shallow acceptor"}]}, "ground_state": {"method": "r²SCAN", "program": "our DFT code", "energy_above_hull_meV_per_atom": 29, "magnetic_order": "none"}, "notes_on_the_results": {"notes": ["VASP then ran HSE06 on two of the defect's structures and on the perfect cell, with the atoms held. Those are the states that were stable in r²SCAN or might become so, and the hybrid hasn't tested any other charge. The valence-band top is the perfect cell's highest level, moved by r²SCAN's step from its k-point to the true top, and the gap of 3.4 eV is HSE06's by our DFT code. These values leave out spin–orbit coupling, which narrows the ground state's gap by 0.38 eV.", "As the Fermi level rises through the gap, the defect's charge goes from 0 to −1. (0/−1) is shallow: no deeper state of its hole was found, and a hydrogen-like model with a calculated band mass of 0.66 free-electron masses binds it by roughly 0.016 eV. No positive state was found to be stable in the gap (but no starting structure put a second hole into the first one's distortion).", "Counting from the valence-band top, the study from r²SCAN's energies, in the same gap, has (0/−1) at 0.22 eV. That study's energy at a charge of 0 isn't plain r²SCAN's, whose self-interaction tends to spread a carrier. The trapped hole's energy is taken from its orbital, as calculated in the same structure without that carrier.", "At a charge of −1, it has 6 O at 1.94 Å, where Sn had 6 O at 2.07 Å.", "The remaining notes are on the crystal's structure and ground state.", "Without spin–orbit coupling, a wide gap in r²SCAN of an oxide of Bi is typically within about 10% of the measured edge of absorption."]}, "run_times": {"this_property": ["Our DFT code, r²SCAN single point (18 atoms, 48 k-points): 13 s on 4 vCPUs (AMD EPYC).", "Our DFT code, HSE06 single point (18 atoms, 48 k-points): 42 s on 16 vCPUs (AMD EPYC).", "Our DFT code, r²SCAN single point with band energies (18 atoms, 75 k-points, bands at 4 k-points): 10 s on 4 vCPUs (AMD EPYC).", "Our DFT code, r²SCAN DFPT Γ-point phonons, permittivity and Born charges with their ground state (18 atoms, 48 k-points, further k-points of its own for the field's response): 47 s on 16 vCPUs (AMD EPYC).", "pydefect, finite-size charge corrections, 13 runs: 2 to 4 s each on 4 vCPUs, summing to 32 s.", "Its runs, timed or not, include those on the perfect crystal, and the semilocal search for the defect's structures."]}}